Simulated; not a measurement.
{"material": "amorphous Ge₃₅Sb₃₅Se₃₀", "family": "selector and phase-change alloys", "design": {"base": "Se", "second": "Ge", "second_percent": 35, "third": "Sb", "third_percent": 35, "fourth": null, "fourth_percent": 0}, "nominal_atomic_percent": {"Ge": 35.0, "Sb": 35.0, "Se": 30.0}, "method": "A learned potential (a NEP) cooled 6 melts of about 100 atoms (starting temperature 1200 K) at 0.7 K/ps, under 0.3 GPa, and another, PET-MAD, annealed them. r²SCAN+rVV10 then relaxed each glass's atoms and volume at 0 K. The melts were cooled under a load, which was chosen to bring six trial glasses near their measured densities. So fast a quench leaves more disorder than a real glass has, and the composition may really crystallise or unmix. VASP then calculated the cells in r²SCAN+rVV10 at one k-point, without spin. A cell counts as relaxed if no force is over 0.15 eV/Å. A learned potential proposes how the ions follow a strain or a field, and directions in which it slides are pinned. That can leave one cell's modulus a fifth too high. The moduli are Voigt's averages, an upper bound. Neighbours are counted within 0.4 Å of the sum of their covalent radii but not across four-membered rings, and their means are over the atoms. The mean bond length averages each kind of bond's median. The formation energy is from the elements' crystals and molecules, whose runs had their own cutoff and k-meshes, with no correction. The electrons' responses are plain r²SCAN's. The spectrum is of independent electrons on a finer mesh, with the empty bands raised by HSE06's shift. Tauc's line is fitted where α is 100,000 to 400,000 per cm. The index is at 1550 nm, from that spectrum alone. The index leaves out the defects' absorption, below the Tauc gap or under 0.25 eV in r²SCAN. A nearly gapless cell's index can be a fifth from the others'.", "check_against_measurements": {"summary": "Against measurements on chalcogenide films and glasses, this method's mean error, and its root-mean-square error in a change, were: density 3% low and 4% (32 cases, and 1 with no value); Young's modulus 14% low and 20% (32 cases); index 7% high and 11% (18 cases); dielectric constant κ 4% high and 24% (8 cases, and 2 with no value); Tauc gap 22% low and 29% (27 cases). Over amorphous materials of all sorts, they were 1% high and 2% for 50 bond lengths, and 1% high and 13% for 53 coordination numbers. Between like materials the Tauc gap did no better than predicting no change. There were too few cases to judge dielectric constant κ. No formation energy or thermal conductivity was compared.", "properties": {"density": {"bar": "met", "least_change_taken_as_resolved": "10%"}, "Young's modulus": {"bar": "missed, with an error in a change of 20%, against a bar of 13% and 44% for predicting no change", "least_change_taken_as_resolved": "22%"}, "refractive index": {"bar": "missed, with an error in a change of 11%, against a bar of 3.5% and 22% for predicting no change", "least_change_taken_as_resolved": "13%"}, "mean bond length": {"bar": "missed, with an error in a change of 2.7% among films, against a bar of 2% and 22% for predicting no change", "least_change_taken_as_resolved": "4%"}, "mean coordination number": {"bar": "missed, with an error in a change of 13% (15% among films), against a bar of 10% and 69% for predicting no change", "least_change_taken_as_resolved": "17%"}}, "failed": {"Tauc gap, between like materials": "an error in a change of 29%, against a bar of 9% and 24% for predicting no change"}}, "remarks": ["Tauc's line is fitted to the cells' mean r²SCAN spectrum of independent electrons, raised by that much, where α is 100,000 to 400,000 cm⁻¹."], "caution": "Some of these results are doubtful; see the notes after them.", "density_g_per_cm3": {"mean": 5.393, "standard_error": 0.016, "cells": 6}, "youngs_modulus_gpa": {"mean": 36.191, "standard_error": 1.535, "cells": 6}, "refractive_index": {"mean": 4.767, "standard_error": 0.121, "cells": 4}, "tauc_gap_ev": {"mean": 0.376, "standard_error": 0.086, "cells": 4}, "mean_coordination": {"mean": 3.167, "standard_error": 0.02, "cells": 6}, "mean_bond_length_angstrom": {"mean": 2.621, "standard_error": 0.005, "cells": 6}, "formation_energy_ev_per_atom": {"mean": -0.004, "standard_error": 0.003, "cells": 6}, "reuss_lower_bound_on_youngs_modulus_gpa": 33.46, "neighbours": {"Ge": {"Ge": {"number": 1.352, "median_distance_angstrom": 2.495}, "Sb": {"number": 1.148, "median_distance_angstrom": 2.704}, "Se": {"number": 1.39, "median_distance_angstrom": 2.428}}, "Sb": {"Ge": {"number": 1.148, "median_distance_angstrom": 2.704}, "Sb": {"number": 1.552, "median_distance_angstrom": 2.916}, "Se": {"number": 0.533, "median_distance_angstrom": 2.676}}, "Se": {"Ge": {"number": 1.622, "median_distance_angstrom": 2.428}, "Sb": {"number": 0.622, "median_distance_angstrom": 2.676}}}, "spectrum": {"note": "Near and below the gap it includes the defect states that so fast a quench leaves.", "photon_energy_ev": [0.4, 0.9, 1.4, 1.9, 2.4, 2.9, 3.4], "epsilon_2": [11.965, 10.371, 12.624, 15.733, 16.441, 16.708, 15.875]}, "notes_on_the_results": {"remarks": ["Cell 1 gave no response to a field. Its gap in r²SCAN is under 0.25 eV, which is too narrow for a finite field.", "Cell 2 gave no response to a field. Its gap in r²SCAN is under 0.25 eV, which is too narrow for a finite field.", "Cell 4 gave no response to a field. The electrons didn't reach self-consistency.", "Cell 3's response to a field is kept, but is doubtful. Its gap in r²SCAN is under 0.25 eV on the spectrum's finer mesh, and defect levels often inflate such a cell's ε∞, which here is 20.0.", "HSE06's highest filled and lowest empty levels at Γ, which may be a defect's, lie 0.40, 0.39, 0.52, 0.59 eV apart in the cells. It puts the six levels on each side of the gap 0.24 eV further apart, on average, than r²SCAN does.", "The cells' own indices are 4.490, 5.057, 4.668, 4.855, and those cells' mean density is 5.386 g/cm³.", "These cells' mean spectrum absorbs at the index's wavelength (α is about 80,000 cm⁻¹), so that figure is the real part."]}, "run_times": ["melt and quench on a learned NEP in LAMMPS, and an anneal on PET-MAD-S 1.6, 6 runs (97 to 103 atoms): 729 to 1,339 s each on 4 vCPUs (AMD EPYC, Intel Xeon).", "r²SCAN+rVV10 relaxation in VASP, 6 runs (97 to 103 atoms): 430 to 926 s each on 16 vCPUs (AMD EPYC, Intel Xeon).", "r²SCAN response to a field in VASP, with no result, 3 runs: 71 to 5,952 s each on 16 vCPUs (AMD EPYC, Intel Xeon).", "r²SCAN+rVV10 elastic constants in VASP, 6 runs (97 to 103 atoms): 696 to 1,145 s each on 16 vCPUs (AMD EPYC, Intel Xeon).", "HSE06 levels in VASP, 4 runs (97 to 103 atoms): 114 to 230 s each on 16 vCPUs (AMD EPYC, Intel Xeon).", "r²SCAN optical spectrum in VASP, 4 runs (97 to 103 atoms): 300 to 530 s each on 16 vCPUs (AMD EPYC, Intel Xeon).", "r²SCAN response to a field in VASP (97 atoms): 3,789 s on 16 vCPUs (AMD EPYC).", "r²SCAN+rVV10 force constants in VASP (97 atoms): 367 s on 16 vCPUs (Intel Xeon)."]}